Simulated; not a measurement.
{"series": "SiH4* → SiH3* + H* on IrSi(011)", "what_changes": "the layer that covers the face", "about": "These values are gathered from the members' own records, and the series may have further members that aren't given here. A pair of members is compared in the methods that have both. The methods disagree on it if two put it in opposite orders, each by more than any stated margin, and it's otherwise too close to tell if one is within that margin. Signs are counted likewise. A percentage is null where the mean size is within the margin. Agreement between methods doesn't show that they're right.", "quantities": [{"quantity": "the top above the free molecule, in eV", "methods_and_checks": ["Plane-wave PAW DFT. rev-vdW-DF2 made the structures and vibrations, from starts that learned potentials proposed, and r²SCAN+rVV10, optB88-vdW and RPBE are single points on those structures. optB88-vdW is close kin to rev-vdW-DF2, so their agreement shows little. RPBE has no dispersion, so it binds large fragments too weakly, to the slab and to each other. A star marks what is adsorbed. Energies are electronic, with no zero-point energy unless they say so. PET-MAD ran with D3 dispersion. A covered cell keeps its whole layer, and no barrier to getting through that is counted. Against 15 barriers of small molecules on Ru, Rh, Ir and NiAl, derived from measurements (three are those of functionals that match molecular beams, one of them RPBE), the mean absolute error was 0.41 eV (46% of the mean size) in rev-vdW-DF2, 0.50 (55%) in r²SCAN+rVV10, 0.35 (39%) in optB88-vdW and 0.16 (18%) in RPBE. On average rev-vdW-DF2 put the 7 from the gas 0.56 eV (77%) too low, the 5 splittings on the surface 0.29 eV (31%) too low and the 3 recombinations 0.28 eV (22%) too high. In rev-vdW-DF2, 29 differences between them of over 0.2 eV (0.87 on average) were 58% off, and 86% had the right sign. So rev-vdW-DF2 missed our pass mark (0.2 eV and 25%, with differences under 50% off and 85% right in sign). RPBE met it. Trends between faces are barely tested. No measured case had a halogen, a precursor or a large ligand, or was on Mo or a silicide. That check is of clean faces. Among spectators only two values were checked, water's binding among O on Ru and CO's barrier to burning among O on Rh (with 0.44 of a layer, against the measured 0.5), and the mean absolute error was 0.18 eV (20% of the mean size) in rev-vdW-DF2, 0.33 (37%) in r²SCAN+rVV10, 0.18 (21%) in optB88-vdW and 0.27 (30%) in RPBE. These are too few for a pass."], "members": [{"member": "CH2CHCH2*, 4 in the cell, or 2.5 a nm²", "note": "Its own record lists doubts.", "rev-vdW-DF2": -0.18, "r²SCAN+rVV10": -0.25, "optB88-vdW": -0.15, "RPBE": 0.77}, {"member": "PF3*, 7 in the cell, or 4.4 a nm²", "note": "The saddle's mode hardly changes the reacting Si–H distance, so it's mainly another motion, such as a turn, a slide or an approach to the slab. Its own record lists doubts.", "rev-vdW-DF2": -0.05, "r²SCAN+rVV10": -0.15, "optB88-vdW": -0.14, "RPBE": 0.73}, {"member": "F*, 9 in the cell, or 5.7 a nm²", "note": "Its own record lists doubts.", "rev-vdW-DF2": -1.25, "r²SCAN+rVV10": -1.54, "optB88-vdW": -1.08, "RPBE": -0.47}, {"member": "Si*, 12 in the cell, or 7.6 a nm²", "note": "Its own record lists doubts.", "rev-vdW-DF2": -0.08, "r²SCAN+rVV10": -0.12, "optB88-vdW": -0.06, "RPBE": 0.49}, {"member": "Cl*, 14 in the cell, or 8.9 a nm²", "note": "Its own record lists doubts.", "rev-vdW-DF2": 0.17, "r²SCAN+rVV10": 0.05, "optB88-vdW": 0.29, "RPBE": 1.26}], "agreement": {"margin": 0.05, "all methods but RPBE": {"on_each_member's_sign": {"agree": 3, "disagree": 0, "too_close_to_tell": 2}, "on_each_pair's_order": {"agree": 8, "disagree": 0, "too_close_to_tell": 2}}, "all methods": {"on_each_member's_sign": {"agree": 1, "disagree": 3, "too_close_to_tell": 1}, "on_each_pair's_order": {"agree": 7, "disagree": 2, "too_close_to_tell": 1}}, "r²SCAN+rVV10 against rev-vdW-DF2": {"on_each_member's_sign": {"agree": 3, "disagree": 0, "too_close_to_tell": 2}, "on_each_pair's_order": {"agree": 9, "disagree": 0, "too_close_to_tell": 1}, "mean_difference": -0.124, "mean_absolute_difference_as_percent_of_the_mean_size": 35.8, "mean_absolute_difference_in_changes_between_members_as_percent_of_their_mean_size": 18.5}, "optB88-vdW against rev-vdW-DF2": {"on_each_member's_sign": {"agree": 4, "disagree": 0, "too_close_to_tell": 1}, "on_each_pair's_order": {"agree": 8, "disagree": 0, "too_close_to_tell": 2}, "mean_difference": 0.05, "mean_absolute_difference_as_percent_of_the_mean_size": 24.9, "mean_absolute_difference_in_changes_between_members_as_percent_of_their_mean_size": 20.9}, "RPBE against rev-vdW-DF2": {"on_each_member's_sign": {"agree": 2, "disagree": 2, "too_close_to_tell": 1}, "on_each_pair's_order": {"agree": 7, "disagree": 1, "too_close_to_tell": 2}, "mean_difference": 0.834, "mean_absolute_difference_as_percent_of_the_mean_size": 241.0, "mean_absolute_difference_in_changes_between_members_as_percent_of_their_mean_size": 40.7}}}]}